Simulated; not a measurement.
{"material": "amorphous Hf₅₂Ti₄₈ oxide", "family": "amorphous high-κ oxides", "design": {"base": "Hf", "second": "Ti", "second_percent": 48, "third": null, "third_percent": 0, "fourth": null, "fourth_percent": 0, "nitrogen": 0}, "nominal_atomic_percent": {"Hf": 17.33, "O": 66.67, "Ti": 16.0}, "method": "One cell of this glass, which learned potentials quenched from the melt and DFT then relaxed. One cell's values scatter about the glass's. Springs kept the hot anions from pairing. So fast a quench leaves more disorder than a real glass has, and the composition may really crystallise or unmix. VASP then calculated the cells in r²SCAN+rVV10 at one k-point, without spin. A cell counts as relaxed if no force is over 0.15 eV/Å. A learned potential proposes how the ions follow a strain or a field, and directions in which it slides are pinned. That can leave one cell's modulus a fifth too high. The moduli are Voigt's averages, an upper bound. Neighbours are counted within 1.32 times the cation's usual distance to its three nearest anions, and their means are over the cations. The mean bond length averages each kind of bond's median. The formation energy is from the elements' crystals and molecules, whose runs had their own cutoff and k-meshes, with no correction. The electrons' responses are plain r²SCAN's. The spectrum is of independent electrons on a finer mesh, with the empty bands raised by HSE06's shift. Tauc's line is fitted where α is 30,000 to 200,000 per cm, and no gap is given where it ends well below the cells' lowest transitions. The index is at 633 nm, from ε∞ in a finite field, with that spectrum's dispersion.", "check_against_measurements": {"summary": "Against measurements on dense films and bulk glasses of oxides and oxynitrides, this method's mean error, and its root-mean-square error in a change, were: density 1% low and 5% (45 cases); Young's modulus 18% low and 21% (29 cases); index 1% high and 3% (34 cases); dielectric constant κ 3% low and 37% (76 cases); Tauc gap 13% low and 23% (31 cases, and 1 with no value). Over amorphous materials of all sorts, they were 1% high and 2% for 50 bond lengths, and 1% high and 13% for 53 coordination numbers. No formation energy or thermal conductivity was compared.", "properties": {"density": {"bar": "met", "least_change_taken_as_resolved": "12%"}, "Young's modulus": {"bar": "missed, with an error in a change of 21% (23% among films), against a bar of 11% and 64% for predicting no change", "least_change_taken_as_resolved": "26%"}, "refractive index": {"bar": "missed, with an error in a change of 4.1% among films, against a bar of 3.5% and 19% for predicting no change", "least_change_taken_as_resolved": "7%"}, "dielectric constant κ": {"bar": "missed, with an error in a change of 37% (45% among films), against a bar of 15% and 90% for predicting no change", "least_change_taken_as_resolved": "57%"}, "Tauc gap": {"bar": "missed, with an error in a change of 23%, against a bar of 9% and 39% for predicting no change", "least_change_taken_as_resolved": "26%"}, "mean bond length": {"bar": "missed, with an error in a change of 2.7% among films, against a bar of 2% and 22% for predicting no change", "least_change_taken_as_resolved": "4%"}, "mean coordination number": {"bar": "missed, with an error in a change of 13% (15% among films), against a bar of 10% and 69% for predicting no change", "least_change_taken_as_resolved": "17%"}}}, "atoms_in_the_cell": {"Hf": 18, "O": 68, "Ti": 16}, "density_g_per_cm3": 7.001, "youngs_modulus_gpa": 138.788, "mean_coordination": 6.029, "mean_bond_length_angstrom": 2.028, "formation_energy_ev_per_atom": -3.528, "static_dielectric_constant": 22.725, "refractive_index": 2.241, "tauc_gap_ev": 4.153, "bulk_modulus_gpa": 128.191, "shear_modulus_gpa": 52.589, "electronic_dielectric_constant": 4.802, "hse06_gap_between_levels_at_gamma_ev": 4.316, "failures": [], "structure_from_the_learned_potential": {"cubic_cell_side_angstrom": 10.647, "positions_angstrom": {"Hf": [[9.125, 1.848, 3.851], [1.828, 2.731, 3.075], [5.046, 9.772, 9.026], [1.999, 7.224, 9.734], [3.767, 8.146, 6.52], [3.58, 0.143, 4.182], [8.22, 2.524, 8.855], [5.8, 2.426, 3.369], [9.151, 6.103, 10.043], [7.202, 7.99, 6.874], [0.664, 10.048, 5.12], [8.957, 7.119, 4.117], [1.977, 0.338, 7.883], [6.626, 9.447, 3.893], [9.715, 9.771, 9.659], [4.183, 4.893, 0.909], [3.921, 8.121, 2.358], [2.955, 3.574, 8.844]], "O": [[0.236, 9.648, 7.042], [3.171, 9.273, 8.368], [1.142, 3.172, 9.659], [9.345, 1.976, 10.602], [2.393, 7.081, 3.174], [9.329, 4.921, 1.073], [4.128, 3.045, 10.512], [0.124, 5.316, 5.912], [8.783, 8.053, 10.414], [7.921, 0.211, 3.099], [8.239, 8.285, 2.539], [7.513, 1.66, 7.031], [5.711, 4.063, 2.116], [6.099, 0.772, 9.224], [7.995, 5.497, 3.374], [5.836, 8.931, 2.056], [0.513, 6.371, 0.253], [1.217, 7.871, 5.429], [5.47, 5.367, 9.974], [3.775, 2.119, 3.37], [7.038, 2.588, 10.56], [2.188, 7.147, 7.656], [8.003, 2.878, 2.371], [2.384, 4.567, 1.929], [8.28, 10.238, 0.586], [9.652, 0.599, 5.344], [2.879, 5.417, 9.947], [7.339, 6.281, 0.722], [3.413, 6.277, 5.492], [5.967, 1.239, 1.632], [0.049, 6.016, 3.281], [1.959, 1.419, 1.336], [2.729, 10.058, 5.929], [2.111, 3.968, 7.038], [7.401, 2.497, 4.676], [7.706, 4.938, 6.046], [0.351, 3.3, 1.724], [5.372, 6.915, 7.22], [4.431, 8.783, 4.379], [1.095, 0.374, 9.783], [3.024, 9.997, 2.429], [9.644, 3.309, 6.928], [8.307, 9.276, 8.097], [10.207, 8.998, 3.784], [9.945, 0.996, 2.183], [0.488, 8.439, 9.093], [7.705, 6.414, 8.281], [0.245, 9.546, 0.969], [7.566, 9.779, 5.737], [6.006, 8.411, 10.026], [5.424, 9.294, 7.104], [10.358, 6.285, 8.319], [1.134, 1.575, 6.564], [5.538, 0.536, 4.297], [9.393, 0.816, 8.489], [8.986, 4.353, 9.007], [3.95, 0.149, 10.564], [2.242, 4.195, 4.582], [3.337, 1.662, 8.262], [9.241, 7.341, 6.187], [5.169, 3.587, 5.231], [7.067, 7.604, 4.801], [1.61, 0.831, 4.021], [2.855, 8.385, 0.481], [6.626, 3.676, 8.055], [4.761, 6.532, 1.708], [4.345, 4.572, 7.626], [0.087, 2.965, 4.278]], "Ti": [[0.517, 5.191, 1.681], [7.13, 8.117, 0.774], [3.619, 4.523, 5.922], [0.381, 7.684, 7.228], [9.55, 9.773, 2.164], [5.295, 1.65, 10.615], [1.641, 6.26, 4.507], [0.52, 2.107, 0.25], [9.292, 5.204, 7.105], [6.812, 3.392, 6.197], [2.292, 10.346, 0.685], [0.613, 3.315, 6.076], [5.973, 5.462, 8.353], [8.573, 0.174, 6.871], [7.972, 1.4, 1.166], [7.584, 4.766, 1.883]]}}, "structure_relaxed_by_dft": {"cubic_cell_side_angstrom": 10.631, "positions_angstrom": {"Hf": [[9.105, 1.85, 3.853], [1.816, 2.714, 3.058], [5.045, 9.77, 8.995], [2.006, 7.212, 9.709], [3.758, 8.14, 6.499], [3.578, 0.152, 4.179], [8.191, 2.514, 8.844], [5.777, 2.427, 3.375], [9.136, 6.091, 10.032], [7.196, 7.97, 6.864], [0.664, 10.048, 5.129], [8.941, 7.12, 4.103], [1.984, 0.331, 7.875], [6.609, 9.433, 3.889], [9.701, 9.755, 9.639], [4.172, 4.879, 0.916], [3.913, 8.107, 2.346], [2.975, 3.577, 8.826]], "O": [[0.248, 9.633, 7.057], [3.171, 9.235, 8.351], [1.153, 3.179, 9.629], [9.332, 1.969, 10.577], [2.376, 7.072, 3.156], [9.313, 4.921, 1.082], [4.116, 3.03, 10.506], [0.138, 5.313, 5.91], [8.785, 8.044, 10.417], [7.921, 0.214, 3.1], [8.231, 8.28, 2.537], [7.489, 1.658, 7.009], [5.699, 4.047, 2.111], [6.116, 0.775, 9.213], [7.975, 5.49, 3.374], [5.83, 8.93, 2.042], [0.522, 6.341, 0.235], [1.216, 7.873, 5.418], [5.457, 5.35, 9.962], [3.761, 2.111, 3.364], [7.026, 2.596, 10.561], [2.172, 7.124, 7.636], [8.003, 2.869, 2.364], [2.379, 4.554, 1.924], [8.285, 10.228, 0.589], [9.636, 0.608, 5.35], [2.888, 5.408, 9.928], [7.323, 6.276, 0.72], [3.396, 6.279, 5.494], [5.961, 1.233, 1.638], [0.031, 6.017, 3.29], [1.949, 1.414, 1.328], [2.727, 10.049, 5.93], [2.124, 3.949, 7.017], [7.391, 2.535, 4.666], [7.657, 4.942, 6.079], [0.352, 3.297, 1.705], [5.361, 6.916, 7.225], [4.426, 8.778, 4.366], [1.081, 0.374, 9.756], [3.042, 10.0, 2.413], [9.63, 3.306, 6.91], [8.309, 9.253, 8.084], [10.184, 9.001, 3.795], [9.939, 0.999, 2.19], [0.48, 8.405, 9.094], [7.704, 6.404, 8.283], [0.285, 9.542, 0.987], [7.564, 9.752, 5.723], [6.012, 8.408, 9.992], [5.422, 9.288, 7.072], [10.337, 6.273, 8.305], [1.136, 1.56, 6.544], [5.543, 0.542, 4.287], [9.363, 0.812, 8.467], [8.967, 4.341, 8.998], [3.943, 0.145, 10.53], [2.234, 4.201, 4.563], [3.351, 1.656, 8.246], [9.223, 7.313, 6.179], [5.138, 3.554, 5.226], [7.049, 7.586, 4.797], [1.606, 0.817, 4.005], [2.856, 8.368, 0.478], [6.605, 3.654, 8.064], [4.765, 6.514, 1.722], [4.351, 4.567, 7.602], [0.092, 2.954, 4.269]], "Ti": [[0.508, 5.191, 1.678], [7.119, 8.113, 0.773], [3.603, 4.518, 5.905], [0.376, 7.665, 7.219], [9.547, 9.766, 2.17], [5.277, 1.632, 10.607], [1.629, 6.254, 4.505], [0.519, 2.111, 0.228], [9.273, 5.198, 7.094], [6.774, 3.379, 6.198], [2.271, 10.318, 0.699], [0.616, 3.303, 6.06], [5.972, 5.457, 8.341], [8.556, 0.177, 6.856], [7.949, 1.405, 1.166], [7.562, 4.762, 1.88]]}}, "run_times": ["melt and quench on the learned potential PET-MAD-S 1.6 (with VASP's single points, to correct its pressure), 6 runs (99 to 102 atoms): 5,381 to 8,216 s each on 4 vCPUs (AMD EPYC, Intel Xeon).", "r²SCAN+rVV10 relaxation in VASP, 6 runs (99 to 102 atoms): 677 to 2,479 s each on 16 vCPUs (AMD EPYC, Intel Xeon).", "r²SCAN response to a field in VASP, 4 runs (99 to 102 atoms): 1,191 to 2,645 s each on 16 vCPUs (AMD EPYC, Intel Xeon).", "r²SCAN+rVV10 force constants in VASP, 4 runs (99 to 102 atoms): 736 to 1,477 s each on 16 vCPUs (AMD EPYC, Intel Xeon).", "r²SCAN+rVV10 elastic constants in VASP, 5 runs (99 to 102 atoms): 1,057 to 3,482 s each on 16 vCPUs (AMD EPYC, Intel Xeon).", "HSE06 levels in VASP, 4 runs (99 to 102 atoms): 212 to 392 s each on 16 vCPUs (AMD EPYC, Intel Xeon).", "r²SCAN optical spectrum in VASP, 4 runs (99 to 102 atoms): 498 to 1,059 s each on 16 vCPUs (AMD EPYC, Intel Xeon).", "r²SCAN+rVV10 elastic constants in VASP, with no result: 1,306 s on 16 vCPUs (AMD EPYC)."]}